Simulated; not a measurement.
{"formula": "ZrPdPt2", "space_group": "P4/mmm", "property": "plasma frequency and Fermi velocity", "method": {"name": "r²SCAN", "program": "The DFT code and BoltzTraP2 26.3.1", "known_error": "In our tests on 28 metals, its plasma frequencies missed the measured ones by 13% in the median and were mostly too high, most of all in the magnets Fe and FeSn, at 1.7 and 2.6 times the measured."}, "notes": ["BoltzTraP2 interpolated the bands from 294 irreducible k-points. The sums over the Fermi surface are at 300 K, without spin–orbit coupling. The plasma frequency is Drude's, unscreened. All electrons are taken to have one mean free path λ, which isn't calculated. Correlations that make electrons heavier are left out."], "values": {"plasma_frequency_eV": 2.54, "rms_fermi_velocity_1e5_m_per_s": 5.62, "resistivity_times_mean_free_path_1e-16_ohm_m2": 53.8, "lowest_plasma_frequency_eV": 2.5, "highest_plasma_frequency_eV": 2.62, "resistivity_times_mean_free_path_along_best_axis_1e-16_ohm_m2": 47.6, "resistivity_times_mean_free_path_along_worst_axis_1e-16_ohm_m2": 57.5}, "structure": {"cell": {"a": 4.027, "c": 3.987}, "sites": [["Zr", "1a", 0, 0, 0], ["Pd", "1c", 0.5, 0.5, 0], ["Pt", "2e", 0, 0.5, 0.5]], "relaxed_in": "r²SCAN", "starting_structure": "a calculated one from the Open Quantum Materials Database"}, "ground_state": {"method": "r²SCAN", "program": "dft", "energy_above_hull_meV_per_atom": 0, "magnetic_order": "none"}, "notes_on_the_results": {"notes": ["The plasma frequency is 2.50 eV in the ab plane and 2.62 along c, with a root mean square of 2.54. On their own k-mesh, these sums have 0.13 states per eV and atom at the Fermi level.", "The resistivity times λ is 57.5 × 10⁻¹⁶ Ω m² in the ab plane and 47.6 along c, with a harmonic mean of 53.8."]}, "run_times": {"this_property": ["r²SCAN single point with band energies, 3 runs (4 atoms, 686 k-points): from 8 s (bands at 115 k-points) to 15 s (bands at 320 k-points) on 4 vCPUs (AMD EPYC), summing to 36 s.", "BoltzTraP2, band interpolation and Boltzmann transport, 2 runs (4 atoms, 3 bands): 5 s (294 irreducible k-points) and 6 s (115 irreducible k-points) on 4 vCPUs (AMD EPYC).", "Together these used 3.1 vCPU-minutes."]}}